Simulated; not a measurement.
{"formula": "HgCd2Te2Se", "space_group": "Cmc2_1", "property": "band gap", "method": {"name": "HSE06, without phonons or spin–orbit coupling, but for the values that name the coupling", "program": "dft", "known_error": "In our tests on 150 semiconductors to which it gave 1 to 4 eV, HSE06 missed the measured gap by 0.3 eV on average, and was up to about 1 eV too narrow in ionic ones."}, "notes": ["The change that spin–orbit coupling makes to the gap is from HSE06 made self-consistent with it.", "In our tests on 16 gaps under 4 eV, HSE06 with the coupling was 0.2 eV narrower than measured on average, and it can be 1 eV narrower in an ionic crystal."], "structure": {"cell": {"a": 13.528, "b": 7.801, "c": 7.404}, "sites": [["Hg", "4a", 0, 0.1631, 0], ["Cd", "8b", 0.158, 0.3232, 0.4751], ["Te", "8b", 0.1656, 0.3336, 0.8561], ["Se", "4a", 0, 0.1575, 0.361]], "relaxed_in": "r²SCAN+rVV10", "starting_structure": "a calculated one from the Alexandria database"}, "values": {"band_gap_eV": 1.01, "gap_type": "direct", "valence_top_at": "Γ", "conduction_bottom_at": "Γ", "least_direct_gap_eV": 1.01, "band_gap_with_spin_orbit_eV": 0.78, "least_direct_gap_with_spin_orbit_eV": 0.78}, "ground_state": {"method": "r²SCAN+rVV10", "program": "dft", "energy_above_hull_meV_per_atom": 35, "band_gap_eV": 0.59, "band_gap_with_spin_orbit_eV": 0.4, "magnetic_order": "none"}, "notes_on_the_results": {"notes": ["The coupling changes the ground state's gap, and its direct gaps on average, by so little that the bands are taken not to be inverted by it."]}, "run_times": {"this_property": ["HSE06 single point, 2 runs (12 atoms): 22 s (36 k-points) and 26 s (3×3×3 k-mesh) on 16 vCPUs (AMD EPYC).", "HSE06+SOC single point (12 atoms, 3×3×3 k-mesh): 3.7 min on 32 vCPUs (Intel Xeon).", "Together these used 2.2 vCPU-hours."]}}